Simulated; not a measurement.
{"formula": "La3CoGa2O9", "space_group": "P-3m1", "property": "phonon spectrum", "method": {"name": "harmonic phonons by finite displacements in r²SCAN+U", "program": "Our DFT code for the forces and phonopy 4.13 for the dynamical matrices, with our own scripts for the force constants, their interpolation and the sums", "known_error": "In our tests of r²SCAN, 11 of 136 crystals with a measured structure had an imaginary mode, and in 7 crystals whose lowest mode was at 20i to 73i cm⁻¹, VASP's lay within 9 cm⁻¹ of it. Those tests had phonopy's usual interpolation, and not this one, which hasn't been tested against measurement. It's least sure for the softest sound waves, which it can make too stiff or too soft, above all in layers, chains or molecules."}, "notes": ["The force constants are from frozen waves at 4 distinct wavevectors, on a superlattice that is at least 10 Å across.", "The LO–TO splitting is from Born charges and ε∞ found by perturbation theory in our DFT code with r²SCAN+U.", "The zone's boundary is listed only where a wave doubles the cell.", "A negative frequency is an imaginary one.", "The remaining notes are on the crystal's structure and ground state.", "In a compound of low-spin Fe, Co or Ni without moments, the gap in r²SCAN+U can be too wide as well as too narrow."], "caution": "Some of these results are doubtful; see the notes after them.", "structure": {"cell": {"a": 5.44, "c": 6.663}, "sites": [["La", "1a", 0, 0, 0], ["La", "2d", "1/3", "2/3", 0.3393], ["Co", "1b", 0, 0, 0.5], ["Ga", "2d", "1/3", "2/3", 0.8335], ["O", "3e", 0.5, 0, 0], ["O", "6i", 0.1649, 0.8351, 0.6637]], "relaxed_in": "r²SCAN+U (U = 2.3 eV on Co)", "starting_structure": "a calculated one from the Alexandria database"}, "values": {"has_imaginary_modes": true, "most_imaginary_frequency_cm-1": -182, "most_imaginary_at": "A", "highest_frequency_cm-1": 805, "optical_frequencies_at_gamma_cm-1": [-108, -74, 42, 42, 50, 50, 107, 107, 107, 107, 110, 111, 111, 116, 116, 235, 236, 236, 271, 271, 272, 294, 294, 295, 362, 363, 363, 366, 366, 391, 391, 431, 442, 532, 532, 618, 618, 655, 655, 655, 767, 804], "frequencies_at_zone_boundary_cm-1": {"A": [-182, -181, -181, 77, 77, 78, 78, 110, 114, 114, 131, 132, 137, 137, 138, 138, 166, 201, 207, 228, 261, 261, 287, 287, 305, 305, 306, 306, 351, 388, 388, 392, 393, 393, 464, 473, 552, 552, 597, 597, 660, 660, 743, 751, 805], "M": [-132, 71, 80, 88, 89, 90, 107, 109, 135, 136, 138, 156, 157, 168, 170, 191, 225, 226, 250, 252, 254, 264, 280, 291, 294, 313, 315, 327, 330, 341, 353, 395, 395, 460, 463, 471, 555, 569, 591, 641, 643, 659, 731, 764, 777], "L": [-35, 56, 73, 76, 88, 89, 96, 108, 111, 129, 160, 161, 166, 169, 174, 177, 194, 239, 256, 257, 261, 276, 280, 290, 291, 291, 306, 327, 351, 355, 361, 371, 392, 453, 458, 467, 533, 583, 620, 646, 649, 649, 700, 763, 784]}, "dispersion_cm-1": {"(ζ, 0, 0)": {"ζ = 0": [-108, -74, 0, 0, 0, 42, 42, 50, 53, 107, 107, 107, 107, 110, 111, 116, 116, 191, 235, 236, 236, 271, 272, 294, 294, 295, 342, 362, 363, 366, 366, 387, 391, 431, 442, 449, 532, 545, 618, 618, 655, 655, 728, 767, 804], "ζ = 1/4*": [-119, 30, 61, 65, 81, 92, 98, 107, 112, 113, 124, 125, 129, 131, 134, 168, 171, 197, 224, 252, 259, 263, 272, 273, 296, 297, 329, 344, 352, 368, 368, 392, 394, 446, 446, 464, 541, 568, 605, 607, 657, 658, 733, 762, 793], "ζ = 1/2": [-132, 71, 80, 88, 89, 90, 107, 109, 135, 136, 138, 156, 157, 168, 170, 191, 225, 226, 250, 252, 254, 264, 280, 291, 294, 313, 315, 327, 330, 341, 353, 395, 395, 460, 463, 471, 555, 569, 591, 641, 643, 659, 731, 764, 777]}, "(ζ, ζ, 0)": {"ζ = 0": [-108, -74, 0, 0, 0, 42, 42, 50, 53, 107, 107, 107, 107, 110, 111, 116, 116, 191, 235, 236, 236, 271, 272, 294, 294, 295, 342, 362, 363, 366, 366, 387, 391, 431, 442, 449, 532, 545, 618, 618, 655, 655, 728, 767, 804], "ζ = 1/3*": [38, 64, 74, 74, 77, 77, 100, 104, 104, 127, 132, 132, 197, 198, 198, 221, 234, 234, 250, 250, 253, 274, 274, 284, 286, 298, 298, 338, 338, 341, 378, 378, 388, 461, 461, 469, 539, 595, 595, 644, 647, 647, 721, 770, 770], "ζ = 1/2": [-132, 71, 80, 88, 89, 90, 107, 109, 135, 136, 138, 156, 157, 168, 170, 191, 225, 226, 250, 252, 254, 264, 280, 291, 294, 313, 315, 327, 330, 341, 353, 395, 395, 460, 463, 471, 555, 569, 591, 641, 643, 659, 731, 764, 777]}, "(0, 0, ζ)": {"ζ = 0": [-108, -74, 0, 0, 0, 42, 42, 50, 50, 107, 107, 107, 107, 111, 111, 114, 116, 195, 235, 236, 236, 271, 271, 294, 294, 295, 332, 363, 363, 366, 366, 391, 391, 431, 442, 462, 532, 532, 618, 618, 655, 655, 728, 767, 804], "ζ = 1/4*": [-162, -145, -145, 48, 48, 83, 95, 95, 112, 112, 114, 115, 119, 119, 125, 133, 133, 193, 225, 251, 251, 267, 274, 274, 294, 294, 339, 339, 343, 381, 381, 393, 393, 408, 458, 468, 541, 541, 608, 608, 658, 658, 733, 762, 805], "ζ = 1/2": [-182, -181, -181, 77, 77, 78, 78, 110, 114, 114, 131, 132, 137, 137, 138, 138, 166, 201, 207, 228, 261, 261, 287, 287, 305, 305, 306, 306, 351, 388, 388, 392, 393, 393, 464, 473, 552, 552, 597, 597, 660, 660, 743, 751, 805]}}, "density_of_states": {"bin_width_cm-1": 50, "percent_of_modes": [1, 11, 13, 8, 8, 12, 8, 9, 2, 5, 2, 4, 4, 4, 2, 4, 0], "percent_imaginary": 3.2}, "mean_frequency_cm-1": null, "zero_point_energy_meV_per_atom": null, "vibrational_entropy_J_per_K_mol_atoms": null, "isochoric_heat_capacity_J_per_K_mol_atoms": null}, "ground_state": {"method": "r²SCAN+U", "program": "our DFT code", "energy_above_hull_meV_per_atom": 26, "magnetic_order": "none"}, "notes_on_the_results": {"notes": ["For the interpolation, each force constant, apart from the dipoles' part, which is summed by Ewald's method, is shared among its pair's periodic images, with weights that fall as the seventh power of their distance, and the shares are then adjusted to meet Born and Huang's conditions of rotational invariance and zero stress. That leaves the modes at the superlattice's own wavevectors as they were calculated.", "There are imaginary modes at 4 of the 4 wavevectors that were calculated. The lowest calculated mode is 182i cm⁻¹ at A. It has 100% of its kinetic energy on O, and moves the atoms mostly perpendicular to c. O moves furthest. So the crystal would distort at 0 K, unless zero-point motion prevents it. Heat can make such a structure stable, which harmonic phonons can't show.", "The optical frequencies at Γ are without the shift of the longitudinal modes, which takes none above the highest.", "The sums over the modes don't count as values, since they need every mode to be real. With every imaginary mode, which is 3.2% of all, taken as a real one of the same size, the sums over the zone give a mean frequency of 316 cm⁻¹, a zero-point energy of 58.8 meV per atom, and at 298 K an entropy of 23.2 and a heat capacity of 20.0 J/(K·mol of atoms). The lowest gap in the spectrum runs from 473 to 532 cm⁻¹.", "The dispersion's lines are in the reciprocal axes of the conventional cell, and run from Γ up to the wave that doubles the primitive cell. A point with * is interpolated, which is least sure for the lowest branches, and can make a real mode imaginary, or an imaginary one real. At ζ = 0 the longitudinal modes have their shift for that direction."]}, "run_times": {"this_property": ["Our DFT code, r²SCAN+U single point (15 atoms, 144 k-points): 23 s on 4 vCPUs (Intel Xeon).", "Our DFT code, r²SCAN+U single point, 52 runs: from 8 s (15 atoms, 144 k-points) to 48 s (30 atoms, 72 k-points) on 16 vCPUs, summing to 23 min.", "Our DFT code, r²SCAN+U DFPT permittivity and Born charges with their ground state (15 atoms, 100 k-points, further k-points of its own for the field's response): 28 s on 16 vCPUs (Intel Xeon).", "phonopy, phonon spectrum and thermal properties from given force constants (15 atoms): 4 s on 4 vCPUs (AMD EPYC).", "phonopy, phonon spectrum and thermal properties from given force constants (15 atoms): 15 s on 1 vCPU (Intel Xeon).", "phonopy, phonon density of states from given force constants (15 atoms): 5 s on 1 vCPU (Intel Xeon).", "phonopy, phonon dispersion from given force constants (15 atoms): 1 s on 1 vCPU (Intel Xeon).", "Together these used 6.3 vCPU-hours."]}}